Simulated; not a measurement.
{"formula": "Pd3PtAs2", "space_group": "Cmc2_1", "property": "optical response and colour of a metal", "method": {"name": "r²SCAN", "program": "dft", "known_error": "In our tests on 21 metals, its reflectance near 633 nm missed the measured one by 4 percentage points in the median, but by 19 to 28 in copper, TiN and AuAl₂, and in an earlier test by 38 in VN."}, "notes": ["The spectrum is that of independent particles, without local fields or spin–orbit coupling. The free electrons' damping isn't calculated, but taken as 0.1 eV. The transitions between bands are smeared by 0.1 eV, and their lifetimes, which would smooth peaks and dips, are left out.", "A reflectance is a flat surface's at normal incidence, and the colour is that of its mirror reflection in daylight. They and ε are means over polarisations. The film is free-standing and has that mean ε, and the sunlight is AM1.5G. The sphere is far smaller than the wavelength, and a value for a range is a mean over photon energy.", "The lowest plasmon is taken as the first energy at which ε₁ rises through zero with an ε₂ under 2, or under 5 if that zero is sharp. The strongest peak of energy loss can lie far higher. Over 8 eV ε₁ often grazes zero, so the plasmon can be many eV wide, and another zero could have counted. Its energy hasn't been tested against measurement."], "values": {"unscreened_plasma_energy_of_free_electrons_eV": 2.93, "least_unscreened_plasma_energy_over_polarisations_eV": 2.69, "polarisation_of_plasmon_and_onset": "along b", "lowest_plasmon_eV": 17.49, "interband_onset_eV": null, "reflectance_percent": {"450 nm": 54, "550 nm": 55, "633 nm": 57, "650 nm": 58}, "permittivity_at_633_nm": {"ε1": -2.9, "ε2": 21}, "interband_ε2": {"0.5 eV": 79, "0.75 eV": 61, "1 eV": 42, "1.25 eV": 41, "1.5 eV": 31, "2 eV": 20, "3 eV": 11, "5 eV": 7.1}, "plasmonic_quality_−ε1/ε2_at_633_nm": 0.14, "colour_CIELAB": {"L*": 79, "a*": 1, "b*": 1, "C*": 2}, "sunlight_absorbed_by_an_opaque_piece_percent": 40, "daylight_through_a_10_nm_film_percent": 23, "width_of_hyperbolic_range_eV": 0.0, "absorption_of_a_small_sphere_in_water_um2_per_um3": {"400 to 700 nm": 17, "700 to 1350 nm": 4.4}, "mean_interband_ε2_from_800_to_2500_nm": 49}, "structure": {"cell": {"a": 3.551, "b": 16.859, "c": 6.386}, "sites": [["Pd", "4a", 0, 0.0415, 0], ["Pd", "4a", 0, 0.1609, 0.3682], ["Pd", "4a", 0, 0.4181, 0.159], ["Pt", "4a", 0, 0.319, 0.5218], ["As", "4a", 0, 0.1982, 0.7562], ["As", "4a", 0, 0.4412, 0.7806]], "relaxed_in": "r²SCAN", "starting_structure": "a calculated one, made by putting other elements into a structure from the Materials Project or the Crystallography Open Database and relaxing it with the learned potential PET-OMat"}, "ground_state": {"method": "r²SCAN", "program": "dft", "energy_above_hull_meV_per_atom": 37, "magnetic_order": "none"}, "notes_on_the_results": {"notes": ["The free electrons' plasma energy is 2.93 eV (2.7 along a, 3.1 along b and 3.0 along c). The plasmon is given for light polarised along b, where the crystal conducts best. That polarisation's ε₁ first rises through zero at 0.36 eV, but with an ε₂ of 97 that is too damped to count as a plasmon. The lowest zero that is sharp, or has little loss, is the plasmon at 17.49 eV.", "For light polarised along b, the ε₂ of the transitions between bands is already over 1 at 0.3 eV, the lowest energy that is looked at, so no onset is given. A clear window, in which it stays under 1 just above the plasmon, is looked for only where the plasmon lies under 5 eV.", "At 633 nm, depending on the polarisation, it reflects 59% along a, 55% along b and 58% along c, a contrast of 4 points.", "The absorption of a small sphere of it in water has no strong, clear peak between 0.5 and 5 eV, but rises to 63 μm² per μm³ by 5 eV. The sphere's plasmon needs ε₁ near −3.5 and a small ε₂.", "From 3.32 eV to 4.42 eV, ε₁ is negative for one polarisation and positive for another, and that is the widest of several such stretches. But to count as hyperbolic it has to be larger in size than ε₂ in both, and no such range is 0.05 eV wide. Within that stretch it comes nearest at 3.62 eV, where ε is −0.02 + 8.8i along a, 0.46 + 10i along b and −0.50 + 11i along c."]}, "run_times": {"this_property": ["r²SCAN single point with independent-particle optics (12 atoms, 320 k-points, 160-point k-mesh for the optics, 202 bands, k·p interpolation between the k-points): 7.5 min on 4 vCPUs (Intel Xeon)."]}}